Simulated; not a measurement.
{"formula": "Hf3Fe8Zn", "space_group": "R3m", "property": "orbital make-up of the electronic states", "method": {"name": "r²SCAN, with Löwdin's projections of the states", "program": "our DFT code", "known_error": "In our tests on 61 crystals, our DFT code and VASP agreed within 0.05 eV on a centre and 1 point on a share nine times in ten, but another choice of orbitals often changes a share by 10 to 60% of itself, and typically moves a centre by 0.1 eV, or by 0.3 for an early metal's d and 0.7 for a metal's p."}, "notes": ["Our DFT code projects the states on free atoms' orbitals, made orthogonal by Löwdin's method, and our own script averages over energy, so counts and shares are approximate.", "A shell's centre is the mean energy of the middle 80% of its filled states, over all its element's atoms, and its marks are the means around their 10% and 90% points. Its count includes its share of the bonds, so a formally empty shell has one too.", "In our tests against measurement (in arXiv:1505.05245 and arXiv:2007.11150), r²SCAN put the d states of Zn and Cd 1.6 to 3.2 eV too high.", "Energies are from the Fermi level, and states are counted down to −12 eV, or −17 for Hf 5d and Zn 3d. A shell may have gaps between its marks, so its centre is a mean and needn't be a level. Weight in a distant band can pull a mark far out, and the centre too.", "Densities of states are of both spins, and are converged to about 5%, except beside narrow peaks and in dips. Those at the Fermi level are averaged over about 0.1 eV, so beside a steep edge they take in its tail.", "The rest of the states lies in shells that aren't named, such as most elements' outer s, or in no orbital, as between the atoms. Most metals' empty p shells aren't projected on, so their neighbours' counts and shares take in part of that weight.", "These states are calculated without spin–orbit coupling, which would split Hf 5d.", "The remaining notes are on the crystal's structure and ground state.", "r²SCAN puts the magnetic metals Cr, Fe and Co too low in energy beside many of their compounds, so one that has been made can seem unstable, most of all where that element is among its competing phases.", "r²SCAN can give a metal moments that are too large, or that the real one lacks, and can choose the wrong order."], "structure": {"cell": {"a": 4.917, "c": 24.064}, "sites": [["Hf", "3a", 0, 0, 0], ["Hf", "3a", 0, 0, 0.1276], ["Hf", "3a", 0, 0, 0.5072], ["Fe", "3a", 0, 0, 0.3152], ["Fe", "3a", 0, 0, 0.815], ["Fe", "9b", 0.1661, 0.8339, 0.3983], ["Fe", "9b", 0.1674, 0.8326, 0.8989], ["Zn", "3a", 0, 0, 0.6297]], "relaxed_in": "r²SCAN", "starting_structure": "a calculated one from the Alexandria database"}, "values": {"filled_shells": {"Hf 5d": {"electrons_per_atom": 3.3, "centre_eV": -2.37, "lower_mark_eV": -4.7, "upper_mark_eV": -0.6}, "Fe 3d": {"electrons_per_atom": 6.8, "centre_eV": -2.37, "lower_mark_eV": -4.2, "upper_mark_eV": -0.8}, "Zn 3d": {"electrons_per_atom": 9.9, "centre_eV": -7.16, "lower_mark_eV": -7.2, "upper_mark_eV": -7.0}}, "states_at_the_fermi_level_per_eV_per_atom": 0.76, "mean_states_per_eV_per_atom_in_ranges_from_the_fermi_level": {"−1.5 to 0 eV": 1.22, "−0.3 to 0 eV": 0.69, "0 to 0.3 eV": 0.55, "0 to 1.5 eV": 0.73}, "shares_at_the_fermi_level_percent": {"Fe 3d": 59, "Hf 5d": 22, "the rest": 18}, "states_at_the_fermi_level_per_eV_per_atom_of_its_element": {"Hf 5d": 0.68, "Fe 3d": 0.67, "Zn 3d": 0.035}}, "ground_state": {"method": "r²SCAN", "program": "our DFT code", "energy_above_hull_meV_per_atom": 42, "magnetic_order": "ferrimagnetic"}, "notes_on_the_results": {"notes": ["Within 1.5 eV of the Fermi level the density of states, per eV and atom and averaged over about 0.1 eV, is highest (2.01) at −1.25 eV. It stays above half of that from −2.73 to −0.78 eV, which reaches beyond those 1.5 eV. Within 1.5 eV of the Fermi level it is lowest (0.40) at +0.65 eV."]}, "run_times": {"this_property": ["Our DFT code, r²SCAN single point with density of states (12 atoms, 9×9×9 k-mesh, 16×16×16 k-mesh for the density of states, spin-polarised): 4.0 min on 16 vCPUs (AMD EPYC)."]}}